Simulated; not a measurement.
{"material": "amorphous SiO₂/largely crystalline HfO₂ with an oxide layer of 75% La and 25% Tl", "family": "dipole layers between amorphous silica and largely crystalline hafnia", "design": {"dopant": "Tl", "codopant": "La", "share": 75}, "added_cations_1e14_per_cm2": {"La": 5.44, "Tl": 1.81}, "method": "Learned potentials made this structure. NEP89 quenched the two films, and PET-MAD relaxed them, and then, with every mass set to 25 u, melted the middle of the stack at 5000 K, held it at 3200 K for 4.5 ps, cooled it to 1400 K in 9 ps and then to 100 K, and relaxed it. r²SCAN at 500 eV (PAW, Γ point, dipole correction) then relaxed it for up to 12 steps, towards 0.12 eV/Å. Atoms tagged 0 stayed where the potentials put them, and those tagged 2 moved as one body. The undoped stacks' and crystalline oxides' values were calculated beforehand in the DFT code, with the same PAW files. A threshold shift is the vacuum step of a blank, which is the same stack with a layer of HfO₂, less this stack's.", "check_against_measurements": "This method missed its check: for six elements, differences between mean shifts were 0.32 V off, where 0.25 was allowed and predicting no change gives 0.44. That supports a large change's direction, and not its size. The other quantities are unchecked. No measured shift was compared for Tl.", "limits": "There is no silicon channel, gate metal or fixed charge, and the layer was put at the interface by hand. The potentials have no explicit long-range electrostatics. PET-MAD's energies favour large dipoles more than r²SCAN's do, so it probably exaggerates differences between layers. The slab's free faces can set its gap. The melt's height is fixed by an assumed volume for each oxide, which the added thickness mostly repeats.", "note": "This is one small glass. Its step scatters from glass to glass by 0.6 to 1.2 V, depending on the layer, so only the mean of many is a prediction. A state's shares are as the DFT code divides it among the atoms, and another division would give other shares.", "zero_of_the_shifts": "The blank only adds HfO₂ to HfO₂, which should shift nothing, yet its vacuum step lies 0.26 ± 0.05 V from that of the stack with no layer, for an unknown cause. So the zero of these shifts is unsure by about that much, and those from the blank were mostly more negative than the measured ones.", "threshold_shift_of_all_cells_V": {"mean": -0.825, "standard_error": 0.069, "cells": 127, "mean_from_the_stack_with_no_layer": -0.556}, "r2SCAN": {"vacuum_step_hafnia_less_silica_eV": -1.151, "slab_gap_eV": 4.124, "highest_filled_state_shares": {"Si": 0.0, "O": 0.94, "Hf": 0.04, "Tl": 0.0, "La": 0.02}, "lowest_empty_state_shares": {"Si": 0.0, "O": 0.42, "Hf": 0.58, "Tl": 0.0, "La": 0.0}, "threshold_shift_V": -0.627, "largest_force_left_eV_per_angstrom": 0.193, "dopants": {"La": {"effective_coordination_number": 4.95, "oxygen_bond_angstrom": 2.4, "share_of_its_oxygens_on_Si": 0.46, "share_of_its_oxygens_on_Hf": 0.65}, "Tl": {"effective_coordination_number": 4.11, "oxygen_bond_angstrom": 2.754, "share_of_its_oxygens_on_Si": 0.8, "share_of_its_oxygens_on_Hf": 0.2}}, "Si_O_Si_bridges": 42, "oxygens_on_one_Si": 12, "O_O_bonds": 0}, "structure_from_the_learned_potentials": {"cell_angstrom": [10.5, 10.5, 30.0], "elements": "Si O O Si O O O O O O O O O O Si O O O O Si O Si O Si O O O Si O O Si O Si Si O O O O O Si O O Si Si Si Si Si O O O O O O Si Si O O O Si Si Si Si O O O O O O Si Si O O O O O Hf O O Hf Hf O O O Hf Hf O Hf O Hf O O Hf O O O O O O O O O O Hf Hf O Hf O Hf Hf Hf O O Hf O O O O O O O O Hf O O O O O O Hf O O Hf O Hf Hf O Hf O Hf Hf Hf O O O O Tl La La La Tl O La O O O La O O La O O O", "tags": "011000001100101101111111010100100110011011101011111001101100001100000110122221121212221222111222221221211121111121112211121121211222111122212122111111111111111111", "positions_angstrom": [[5.218, 5.362, 8.232], [1.688, 6.302, 11.404], [8.359, 3.713, 9.664], [4.324, 3.213, 6.344], [1.137, 1.319, 6.159], [6.629, 0.207, 6.362], [0.399, 10.289, 8.314], [4.559, 6.758, 7.673], [2.882, 4.439, 10.082], [5.908, 3.891, 14.942], [2.836, 3.386, 5.702], [2.194, 7.564, 6.889], [0.791, 8.254, 10.266], [7.838, 1.337, 8.479], [1.827, 3.318, 9.57], [9.654, 6.071, 10.33], [4.456, 1.588, 6.472], [9.054, 9.379, 9.946], [6.551, 6.978, 11.792], [2.491, 9.078, 16.406], [5.529, 5.521, 9.786], [4.472, 9.774, 9.657], [3.701, 0.072, 10.842], [5.981, 2.763, 11.921], [0.028, 6.51, 5.741], [10.191, 10.298, 12.303], [10.154, 7.907, 7.894], [0.228, 6.958, 11.196], [5.563, 3.87, 5.467], [4.366, 4.037, 7.766], [6.594, 2.445, 14.77], [4.326, 9.26, 6.521], [7.028, 4.199, 6.169], [9.573, 4.759, 9.352], [10.331, 7.544, 12.612], [3.38, 8.829, 8.885], [7.637, 2.713, 6.378], [5.624, 8.895, 10.346], [4.394, 2.414, 12.049], [1.472, 2.885, 6.438], [4.143, 5.809, 11.995], [7.588, 9.516, 12.052], [6.236, 8.6, 11.822], [0.607, 7.782, 6.571], [2.726, 5.103, 11.582], [0.201, 0.11, 6.692], [8.903, 10.208, 11.354], [6.269, 4.348, 12.003], [1.927, 7.988, 17.478], [2.383, 0.997, 12.916], [5.231, 8.911, 13.017], [1.792, 2.91, 8.03], [9.182, 0.542, 6.381], [5.648, 5.708, 11.381], [7.88, 2.162, 9.842], [9.522, 5.233, 7.79], [6.388, 2.213, 10.471], [2.126, 2.029, 10.487], [10.381, 8.952, 9.126], [7.81, 1.194, 6.877], [5.103, 0.162, 6.914], [3.623, 8.076, 7.46], [0.346, 3.887, 9.846], [8.722, 1.301, 10.924], [5.194, 0.178, 8.521], [0.514, 9.245, 5.857], [6.644, 5.122, 7.464], [0.252, 3.848, 5.965], [9.777, 5.136, 6.203], [3.155, 1.428, 11.59], [2.25, 4.078, 12.699], [8.309, 4.967, 5.482], [0.184, 9.623, 20.957], [5.384, 8.437, 22.708], [5.385, 5.718, 22.524], [1.887, 6.973, 24.105], [1.886, 5.719, 22.524], [9.817, 3.857, 18.041], [1.143, 4.157, 16.967], [5.382, 1.717, 24.097], [8.97, 9.002, 18.993], [3.632, 0.424, 24.462], [3.171, 7.057, 20.106], [7.133, 9.555, 22.994], [0.134, 4.31, 23.011], [1.881, 3.192, 22.715], [7.36, 8.152, 18.162], [7.131, 2.865, 24.531], [8.881, 1.717, 24.099], [8.884, 3.196, 22.718], [10.269, 4.929, 15.736], [7.024, 1.324, 17.319], [7.048, 10.047, 20.866], [7.133, 8.119, 24.527], [1.877, 0.469, 22.51], [8.888, 5.724, 22.53], [8.881, 0.47, 22.51], [1.886, 8.439, 22.707], [8.306, 1.299, 18.933], [0.132, 2.864, 24.533], [5.382, 0.466, 22.509], [8.365, 6.334, 18.447], [3.634, 4.307, 23.004], [1.772, 2.375, 20.61], [2.249, 2.558, 16.176], [5.184, 7.494, 20.566], [3.635, 8.121, 24.526], [1.761, 5.63, 20.322], [9.052, 3.12, 19.62], [3.264, 1.792, 17.826], [7.371, 9.901, 16.965], [6.788, 7.268, 16.418], [5.385, 6.971, 24.106], [7.743, 4.435, 20.579], [7.208, 7.402, 20.712], [5.533, 8.603, 18.945], [7.131, 0.423, 24.466], [3.637, 5.676, 24.478], [5.36, 5.868, 19.337], [4.354, 3.541, 17.928], [3.166, 4.037, 20.819], [3.635, 9.556, 22.99], [1.691, 2.758, 18.662], [3.157, 1.092, 19.884], [7.135, 5.676, 24.484], [7.145, 3.388, 18.148], [8.885, 8.442, 22.716], [0.234, 4.177, 20.823], [8.987, 10.453, 20.315], [5.384, 3.192, 22.712], [0.142, 5.677, 24.487], [1.881, 1.717, 24.098], [1.838, 5.394, 18.366], [5.274, 0.39, 20.233], [8.788, 6.32, 20.407], [2.688, 5.172, 15.861], [0.136, 9.558, 22.992], [0.129, 0.423, 24.467], [8.887, 6.974, 24.112], [5.653, 3.881, 19.381], [7.134, 4.31, 23.009], [3.985, 9.356, 20.914], [3.632, 2.865, 24.527], [0.139, 8.12, 24.526], [7.936, 2.384, 15.698], [10.116, 7.449, 15.269], [5.935, 9.168, 15.192], [1.661, 9.238, 12.769], [1.902, 9.051, 19.633], [0.019, 2.376, 13.062], [10.332, 1.68, 20.405], [8.111, 4.906, 16.538], [0.224, 6.907, 20.359], [6.779, 2.093, 13.168], [3.982, 8.491, 16.058], [3.54, 3.565, 14.554], [1.63, 9.157, 15.032], [5.713, 1.25, 15.485], [3.808, 6.382, 17.432], [5.252, 0.91, 18.208], [5.786, 2.254, 20.46], [2.586, 10.428, 17.316]]}, "structure_after_r2SCAN": {"cell_angstrom": [10.5, 10.5, 30.0], "elements": "Si O O Si O O O O O O O O O O Si O O O O Si O Si O Si O O O Si O O Si O Si Si O O O O O Si O O Si Si Si Si Si O O O O O O Si Si O O O Si Si Si Si O O O O O O Si Si O O O O O Hf O O Hf Hf O O O Hf Hf O Hf O Hf O O Hf O O O O O O O O O O Hf Hf O Hf O Hf Hf Hf O O Hf O O O O O O O O Hf O O O O O O Hf O O Hf O Hf Hf O Hf O Hf Hf Hf O O O O Tl La La La Tl O La O O O La O O La O O O", "tags": "011000001100101101111111010100100110011011101011111001101100001100000110122221121212221222111222221221211121111121112211121121211222111122212122111111111111111111", "positions_angstrom": [[5.218, 5.362, 8.232], [1.598, 6.287, 11.514], [8.233, 3.729, 9.645], [4.324, 3.213, 6.344], [1.137, 1.319, 6.159], [6.629, 0.207, 6.362], [0.399, 10.289, 8.314], [4.559, 6.758, 7.673], [2.723, 4.397, 10.117], [5.371, 3.509, 14.813], [2.836, 3.386, 5.702], [2.194, 7.564, 6.889], [0.756, 8.226, 10.272], [7.838, 1.337, 8.479], [1.72, 3.238, 9.59], [9.627, 6.018, 10.298], [4.456, 1.588, 6.472], [9.043, 9.41, 9.912], [6.494, 6.891, 11.804], [1.186, 8.781, 16.27], [5.479, 5.475, 9.795], [4.475, 9.761, 9.653], [3.742, 0.084, 10.822], [5.782, 2.707, 11.861], [0.028, 6.51, 5.741], [10.033, 10.346, 12.314], [10.154, 7.907, 7.894], [0.171, 6.93, 11.155], [5.563, 3.87, 5.467], [4.366, 4.037, 7.766], [6.01, 2.03, 14.623], [4.326, 9.26, 6.521], [7.028, 4.199, 6.169], [9.502, 4.708, 9.334], [10.096, 7.504, 12.521], [3.38, 8.829, 8.885], [7.637, 2.713, 6.378], [5.6, 8.822, 10.31], [4.184, 2.457, 11.968], [1.472, 2.885, 6.438], [4.056, 5.727, 11.985], [7.538, 9.43, 11.99], [6.201, 8.521, 11.788], [0.607, 7.782, 6.571], [2.611, 5.044, 11.627], [0.201, 0.11, 6.692], [8.798, 10.22, 11.316], [6.2, 4.266, 12.022], [0.915, 7.554, 17.291], [2.354, 0.89, 12.944], [5.168, 8.819, 12.959], [1.792, 2.91, 8.03], [9.182, 0.542, 6.381], [5.568, 5.627, 11.397], [7.749, 2.177, 9.828], [9.522, 5.233, 7.79], [6.229, 2.234, 10.388], [1.988, 1.924, 10.48], [10.381, 8.952, 9.126], [7.81, 1.194, 6.877], [5.103, 0.162, 6.914], [3.623, 8.076, 7.46], [0.21, 3.751, 9.812], [8.538, 1.308, 10.939], [5.194, 0.178, 8.521], [0.514, 9.245, 5.857], [6.644, 5.122, 7.464], [0.252, 3.848, 5.965], [9.777, 5.136, 6.203], [3.038, 1.339, 11.569], [2.066, 4.016, 12.708], [8.309, 4.967, 5.482], [-0.954, 9.23, 20.792], [4.237, 8.034, 22.521], [4.238, 5.315, 22.337], [0.74, 6.569, 23.918], [0.739, 5.316, 22.337], [8.858, 3.503, 17.86], [0.23, 3.709, 16.728], [4.235, 1.314, 23.91], [7.847, 8.561, 18.884], [2.485, 0.021, 24.275], [2.048, 6.619, 19.989], [5.986, 9.152, 22.807], [-1.013, 3.906, 22.824], [0.734, 2.789, 22.528], [6.195, 7.69, 18.106], [5.984, 2.461, 24.344], [7.734, 1.314, 23.913], [7.737, 2.792, 22.532], [9.364, 4.295, 15.397], [6.015, 0.892, 17.174], [5.909, 9.623, 20.675], [5.986, 7.716, 24.34], [0.73, 0.065, 22.323], [7.741, 5.32, 22.343], [7.734, 0.067, 22.324], [0.739, 8.036, 22.52], [7.284, 0.884, 18.74], [-1.015, 2.46, 24.346], [4.235, 0.063, 22.323], [7.31, 5.925, 18.239], [2.487, 3.904, 22.817], [0.679, 1.938, 20.453], [1.318, 2.068, 15.99], [4.023, 7.075, 20.415], [2.488, 7.717, 24.339], [0.658, 5.171, 20.096], [8.012, 2.737, 19.389], [2.214, 1.367, 17.708], [6.277, 9.438, 16.889], [5.363, 6.845, 16.422], [4.238, 6.568, 23.919], [6.654, 4.036, 20.348], [6.087, 6.985, 20.391], [4.319, 8.184, 18.782], [5.984, 0.019, 24.28], [2.49, 5.272, 24.292], [4.213, 5.436, 19.189], [3.392, 3.07, 17.678], [2.02, 3.623, 20.659], [2.488, 9.152, 22.803], [0.66, 2.366, 18.504], [2.098, 0.698, 19.77], [5.988, 5.272, 24.297], [6.174, 2.983, 17.945], [7.738, 8.038, 22.529], [-0.928, 3.804, 20.633], [7.859, 10.05, 20.145], [4.237, 2.788, 22.525], [-1.005, 5.273, 24.3], [0.734, 1.314, 23.911], [0.826, 4.993, 18.15], [4.141, -0.029, 20.04], [7.717, 5.914, 20.206], [1.822, 4.677, 15.728], [-1.011, 9.154, 22.805], [-1.018, 0.019, 24.28], [7.74, 6.571, 23.925], [4.669, 3.482, 19.153], [5.987, 3.906, 22.822], [2.84, 8.942, 20.745], [2.485, 2.462, 24.34], [-1.008, 7.717, 24.339], [7.208, 1.834, 15.695], [8.861, 7.295, 14.602], [4.821, 8.792, 15.167], [1.249, 9.235, 13.126], [0.739, 8.562, 19.497], [-0.521, 2.73, 13.136], [9.249, 1.287, 20.225], [7.255, 4.481, 16.323], [-0.851, 6.507, 20.137], [6.481, 1.859, 13.059], [2.547, 8.432, 15.398], [2.964, 3.039, 14.586], [0.074, 9.01, 15.116], [4.914, 0.935, 15.198], [2.789, 6.037, 17.244], [4.179, 0.443, 17.984], [4.701, 1.844, 20.214], [1.403, 10.022, 17.299]]}, "run_times": ["melt and quench of 2 cells with the learned potential PET-MAD, 64 runs (162 atoms): 4,202 to 8,250 s each on 4 vCPUs (AMD EPYC).", "r²SCAN relaxation, 127 runs (162 atoms): 141 to 1,299 s each on 16 vCPUs (AMD EPYC, Intel Xeon).", "HSE06 single point, 4 runs (162 atoms): 503 to 770 s each on 16 vCPUs (AMD EPYC, Intel Xeon)."]}